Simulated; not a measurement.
{"formula": "Ba2CrUS6", "space_group": "C2/m", "property": "Bader charges", "method": {"name": "r²SCAN, with Bader's analysis of the density", "program": "our DFT code", "known_error": "In our tests on over 100 crystals, our DFT code's and VASP's mean charges of an element differed by 0.01 e in the median, and by about 0.3 e at most, in perchlorates, where our DFT code's match a calculation with all the electrons."}, "notes": ["A Bader charge is not an oxidation state: in a salt it's usually smaller, and in an alloy it also counts how the atoms share the space.", "Our own script averages the atoms' charges, and gives any maximum of the density on a bond between two like atoms of a non-metal or metalloid to those atoms.", "The values leave out spin–orbit coupling.", "The remaining notes are on the crystal's structure and ground state.", "A partly filled 5f shell has several states in r²SCAN, and a calculation can end in one that is up to 0.1 eV per atom above the lowest, with another gap and another ranking of the magnetic orders.", "The ground state's moments on uranium are the spins alone, without the orbital moments that spin–orbit coupling brings. The real moments on uranium, and their order, may be quite different, or they may vanish.", "r²SCAN puts the filled 5f levels of uranium too high and the empty ones too low, so the real gap may be much wider than r²SCAN's.", "r²SCAN can choose the wrong magnetic order, or give one to a crystal that really has none."], "values": {"mean_charges_e": {"Ba": 1.54, "Cr": 1.45, "U": 2.12, "S": -1.11}, "mean_basin_volumes_Å3": {"Ba": 26.5, "Cr": 9.6, "U": 17.8, "S": 27.0}}, "structure": {"cell": {"a": 12.103, "b": 6.956, "c": 7.084, "beta": 125.58}, "sites": [["Ba", "4i", 0.2522, 0, 0.7552], ["Cr", "2a", 0, 0, 0], ["U", "2d", 0, 0.5, 0.5], ["S", "4i", 0.2406, 0, 0.2958], ["S", "8j", 0.0289, 0.2412, 0.7881]], "relaxed_in": "r²SCAN", "starting_structure": "a calculated one from the Alexandria database"}, "ground_state": {"method": "r²SCAN", "program": "our DFT code", "energy_above_hull_meV_per_atom": 0, "magnetic_order": "antiferromagnetic"}, "run_times": {"this_property": ["Our DFT code, r²SCAN single point with Bader charges (20 atoms, 90 k-points, spin-polarised): 22 s on 16 vCPUs (AMD EPYC)."]}}